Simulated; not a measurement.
{"series": "The ions of ZrCl₂₋ₙBrₙ, in the gas", "what_changes": "the number of Cl ligands that Br replaces, n", "about": "These values are gathered from the members' own records, and the series may have further members that aren't given here. A pair of members is compared in the methods that have both. The methods disagree on it if two put it in opposite orders, each by more than any stated margin, and it's otherwise too close to tell if one is within that margin. Signs are counted likewise. A percentage is null where the mean size is within the margin. Agreement between methods doesn't show that they're right.", "quantities": [{"quantity": "the vertical ionisation energy, in eV", "methods_and_checks": ["Single points in PySCF, in a triple-zeta basis with diffuse functions (quadruple zeta for CCSD(T)), on ωB97X-D3(BJ) structures, with a shared spin–orbit shift and, unless the value is vertical, zero-point energy. A member may never have been made. The check that follows covers only the members that are marked as within it. On 24 measured vertical ionisation energies of transition metals' compounds (d⁰ and d¹⁰ halides and oxides, metallocenes and two carbonyls), ωB97M-V is off by a mean of 0.22 eV (2.3%), which passes the limit of 5% that was set beforehand, as do its trends."], "members": [{"member": "ZrCl2", "note": "It's within the check. The lowest state of ZrCl2⁺ at the neutral's structure differs from the neutral's by more than one electron's orbital, so a spectrum's first strong band may be another's.", "ωB97M-V": 7.42, "PBE0-D3(BJ)": 7.54, "r²SCAN-D4": 7.58, "B2GP-PLYP-D3(BJ)": 7.51, "CCSD(T)": 7.57}, {"member": "ZrClBr", "note": "It's within the check. The lowest state of ZrClBr⁺ at the neutral's structure differs from the neutral's by more than one electron's orbital, so a spectrum's first strong band may be another's.", "ωB97M-V": 7.41, "PBE0-D3(BJ)": 7.5, "r²SCAN-D4": 7.54, "B2GP-PLYP-D3(BJ)": 7.47, "CCSD(T)": 7.55}, {"member": "ZrBr2", "note": "It's within the check. The lowest state of ZrBr2⁺ at the neutral's structure differs from the neutral's by more than one electron's orbital, so a spectrum's first strong band may be another's.", "ωB97M-V": 7.39, "PBE0-D3(BJ)": 7.45, "r²SCAN-D4": 7.49, "B2GP-PLYP-D3(BJ)": 7.43, "CCSD(T)": 7.51}], "agreement": {"margin": 0.05, "all methods": {"on_each_member's_sign": {"agree": 3, "disagree": 0}, "on_each_pair's_order": {"agree": 0, "disagree": 0, "too_close_to_tell": 3}}, "PBE0-D3(BJ) against ωB97M-V": {"on_each_member's_sign": {"agree": 3, "disagree": 0}, "on_each_pair's_order": {"agree": 0, "disagree": 0, "too_close_to_tell": 3}, "mean_difference": 0.09, "mean_absolute_difference_as_percent_of_the_mean_size": 1.2, "mean_absolute_difference_in_changes_between_members_as_percent_of_their_mean_size": null}, "r²SCAN-D4 against ωB97M-V": {"on_each_member's_sign": {"agree": 3, "disagree": 0}, "on_each_pair's_order": {"agree": 0, "disagree": 0, "too_close_to_tell": 3}, "mean_difference": 0.13, "mean_absolute_difference_as_percent_of_the_mean_size": 1.8, "mean_absolute_difference_in_changes_between_members_as_percent_of_their_mean_size": null}, "B2GP-PLYP-D3(BJ) against ωB97M-V": {"on_each_member's_sign": {"agree": 3, "disagree": 0}, "on_each_pair's_order": {"agree": 0, "disagree": 0, "too_close_to_tell": 3}, "mean_difference": 0.0633, "mean_absolute_difference_as_percent_of_the_mean_size": 0.9, "mean_absolute_difference_in_changes_between_members_as_percent_of_their_mean_size": null}, "CCSD(T) against ωB97M-V": {"on_each_member's_sign": {"agree": 3, "disagree": 0}, "on_each_pair's_order": {"agree": 0, "disagree": 0, "too_close_to_tell": 3}, "mean_difference": 0.137, "mean_absolute_difference_as_percent_of_the_mean_size": 1.8, "mean_absolute_difference_in_changes_between_members_as_percent_of_their_mean_size": null}}}, {"quantity": "the adiabatic ionisation energy, in eV", "methods_and_checks": ["Single points in PySCF, in a triple-zeta basis with diffuse functions (quadruple zeta for CCSD(T)), on ωB97X-D3(BJ) structures, with a shared spin–orbit shift and, unless the value is vertical, zero-point energy. A member may never have been made. Each ion has the lowest form that any start reached. Other isomers weren't searched for, and may lie lower. The check that follows covers only the members that are marked as within it. On 23 measured adiabatic ionisation energies of transition metals' compounds (small oxides, carbonyls, Cp compounds and three monofluorides), ωB97M-V is off by a mean of 0.22 eV (2.9%), which passes the limit of 5% that was set beforehand, as do its trends."], "members": [{"member": "ZrCl2", "ωB97M-V": 7.2, "PBE0-D3(BJ)": 7.22, "r²SCAN-D4": 7.2, "B2GP-PLYP-D3(BJ)": 7.23, "CCSD(T)": 7.26}, {"member": "ZrClBr", "ωB97M-V": 7.17, "PBE0-D3(BJ)": 7.17, "r²SCAN-D4": 7.15, "B2GP-PLYP-D3(BJ)": 7.17, "CCSD(T)": 7.22}, {"member": "ZrBr2", "ωB97M-V": 7.15, "PBE0-D3(BJ)": 7.12, "r²SCAN-D4": 7.1, "B2GP-PLYP-D3(BJ)": 7.12, "CCSD(T)": 7.18}], "agreement": {"margin": 0.05, "all methods": {"on_each_member's_sign": {"agree": 3, "disagree": 0}, "on_each_pair's_order": {"agree": 0, "disagree": 0, "too_close_to_tell": 3}}, "PBE0-D3(BJ) against ωB97M-V": {"on_each_member's_sign": {"agree": 3, "disagree": 0}, "on_each_pair's_order": {"agree": 0, "disagree": 0, "too_close_to_tell": 3}, "mean_difference": -0.00333, "mean_absolute_difference_as_percent_of_the_mean_size": 0.2, "mean_absolute_difference_in_changes_between_members_as_percent_of_their_mean_size": null}, "r²SCAN-D4 against ωB97M-V": {"on_each_member's_sign": {"agree": 3, "disagree": 0}, "on_each_pair's_order": {"agree": 0, "disagree": 0, "too_close_to_tell": 3}, "mean_difference": -0.0233, "mean_absolute_difference_as_percent_of_the_mean_size": 0.3, "mean_absolute_difference_in_changes_between_members_as_percent_of_their_mean_size": null}, "B2GP-PLYP-D3(BJ) against ωB97M-V": {"on_each_member's_sign": {"agree": 3, "disagree": 0}, "on_each_pair's_order": {"agree": 0, "disagree": 0, "too_close_to_tell": 3}, "mean_difference": 0.0, "mean_absolute_difference_as_percent_of_the_mean_size": 0.3, "mean_absolute_difference_in_changes_between_members_as_percent_of_their_mean_size": null}, "CCSD(T) against ωB97M-V": {"on_each_member's_sign": {"agree": 3, "disagree": 0}, "on_each_pair's_order": {"agree": 0, "disagree": 0, "too_close_to_tell": 3}, "mean_difference": 0.0467, "mean_absolute_difference_as_percent_of_the_mean_size": 0.7, "mean_absolute_difference_in_changes_between_members_as_percent_of_their_mean_size": null}}}, {"quantity": "the adiabatic electron affinity, in eV", "methods_and_checks": ["Single points in PySCF, in a triple-zeta basis with diffuse functions (quadruple zeta for CCSD(T)), on ωB97X-D3(BJ) structures, with a shared spin–orbit shift and, unless the value is vertical, zero-point energy. A member may never have been made. Each ion has the lowest form that any start reached. Other isomers weren't searched for, and may lie lower. The check that follows covers only the members that are marked as within it. On 36 measured adiabatic electron affinities of transition metals' compounds (mostly oxides and carbonyls, with only two halides), ωB97M-V is off by a mean of 0.20 eV (9.8%), which passes the limit of 12% that was set beforehand, as do its trends."], "members": [{"member": "ZrCl2", "ωB97M-V": 1.56, "PBE0-D3(BJ)": 1.27, "r²SCAN-D4": 1.33, "B2GP-PLYP-D3(BJ)": 1.47, "CCSD(T)": 1.58}, {"member": "ZrClBr", "note": "The methods disagree on the spin of ZrClBr⁻: the quartet is lower in PBE0-D3(BJ), by up to 0.02 eV. The relaxed ZrClBr⁻ is taken as the doublet in every method.", "ωB97M-V": 1.6, "PBE0-D3(BJ)": 1.31, "r²SCAN-D4": 1.37, "B2GP-PLYP-D3(BJ)": 1.5, "CCSD(T)": 1.62}, {"member": "ZrBr2", "note": "The methods disagree on the spin of ZrBr2⁻: the quartet is lower in PBE0-D3(BJ) and r²SCAN-D4, by up to 0.22 eV. The relaxed ZrBr2⁻ is taken as the doublet in every method. In r²SCAN-D4 the vertical affinity is above the adiabatic one, by up to 0.10 eV in electronic energy, which a method's own lowest structures and states couldn't give. These are single points on ωB97X-D3(BJ)'s, so at least one of the two values is poor there.", "ωB97M-V": 1.64, "PBE0-D3(BJ)": 1.34, "r²SCAN-D4": 1.19, "B2GP-PLYP-D3(BJ)": 1.53, "CCSD(T)": 1.66}], "agreement": {"margin": 0.05, "all methods": {"on_each_member's_sign": {"agree": 3, "disagree": 0}, "on_each_pair's_order": {"agree": 0, "disagree": 1, "too_close_to_tell": 2}}, "PBE0-D3(BJ) against ωB97M-V": {"on_each_member's_sign": {"agree": 3, "disagree": 0}, "on_each_pair's_order": {"agree": 1, "disagree": 0, "too_close_to_tell": 2}, "mean_difference": -0.293, "mean_absolute_difference_as_percent_of_the_mean_size": 18.3, "mean_absolute_difference_in_changes_between_members_as_percent_of_their_mean_size": 12.5}, "r²SCAN-D4 against ωB97M-V": {"on_each_member's_sign": {"agree": 3, "disagree": 0}, "on_each_pair's_order": {"agree": 0, "disagree": 1, "too_close_to_tell": 2}, "mean_difference": -0.303, "mean_absolute_difference_as_percent_of_the_mean_size": 19.0, "mean_absolute_difference_in_changes_between_members_as_percent_of_their_mean_size": 275.0}, "B2GP-PLYP-D3(BJ) against ωB97M-V": {"on_each_member's_sign": {"agree": 3, "disagree": 0}, "on_each_pair's_order": {"agree": 1, "disagree": 0, "too_close_to_tell": 2}, "mean_difference": -0.1, "mean_absolute_difference_as_percent_of_the_mean_size": 6.3, "mean_absolute_difference_in_changes_between_members_as_percent_of_their_mean_size": 25.0}, "CCSD(T) against ωB97M-V": {"on_each_member's_sign": {"agree": 3, "disagree": 0}, "on_each_pair's_order": {"agree": 1, "disagree": 0, "too_close_to_tell": 2}, "mean_difference": 0.02, "mean_absolute_difference_as_percent_of_the_mean_size": 1.3, "mean_absolute_difference_in_changes_between_members_as_percent_of_their_mean_size": 0.0}}}, {"quantity": "the peak of the total cross section for ionisation by electrons, in Å²", "methods_and_checks": ["The binary-encounter-Bethe (BEB) model, on PySCF's Hartree–Fock orbitals with its threshold moved to DFT's ionisation energy, or on G₀W₀'s levels from ωB97X-D3(BJ). Both have core potentials beyond Ne. On 1 measured peak cross section of a transition metal's compound, BEB on Hartree–Fock's levels is off by 0.30 Å² (2.0%), but that is too few to judge."], "members": [{"member": "ZrCl2", "BEB on Hartree–Fock's levels": 11.1, "BEB on G₀W₀'s levels": 12.5}, {"member": "ZrClBr", "BEB on Hartree–Fock's levels": 12.0, "BEB on G₀W₀'s levels": 13.4}, {"member": "ZrBr2", "BEB on Hartree–Fock's levels": 12.9, "BEB on G₀W₀'s levels": 14.3}], "agreement": {"BEB on G₀W₀'s levels against BEB on Hartree–Fock's levels": {"on_each_member's_sign": {"agree": 3, "disagree": 0}, "on_each_pair's_order": {"agree": 3, "disagree": 0}, "mean_difference": 1.4, "mean_absolute_difference_as_percent_of_the_mean_size": 11.7, "mean_absolute_difference_in_changes_between_members_as_percent_of_their_mean_size": 0.0}}}, {"quantity": "the mean static electronic polarisability, in Å³", "methods_and_checks": ["ωB97M-V without its VV10 term, in PySCF, with all electrons in x2c-TZVPPall and diffuse functions. The polarisability is the electronic part alone, from the dipole in small static fields. The check that follows covers only the members that are marked as within it. On 16 measured polarisabilities (of hydrides, halides, three metallocenes and OsO4), ωB97M-V is off by a mean of 0.31 Å³ (3.6%), which passes the limit of 6% that was set beforehand, as do its trends."], "members": [{"member": "ZrCl2", "ωB97M-V": 13.9}, {"member": "ZrClBr", "ωB97M-V": 14.8}, {"member": "ZrBr2", "ωB97M-V": 15.8}]}]}